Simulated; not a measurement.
{"formula": "Ti2MnGe2", "space_group": "P4/mbm", "property": "optical response and colour of a metal", "method": {"name": "r²SCAN", "program": "dft", "known_error": "In our tests on 21 metals, its reflectance near 633 nm missed the measured one by 4 percentage points in the median, but by 19 to 28 in copper, TiN and AuAl₂, and in an earlier test by 38 in VN."}, "notes": ["The spectrum is that of independent particles, without local fields or spin–orbit coupling. The free electrons' damping isn't calculated, but taken as 0.1 eV. The transitions between bands are smeared by 0.1 eV, and their lifetimes, which would smooth peaks and dips, are left out.", "A reflectance is a flat surface's at normal incidence, and the colour is that of its mirror reflection in daylight. They and ε are means over polarisations. The film is free-standing and has that mean ε, and the sunlight is AM1.5G. The sphere is far smaller than the wavelength, and a value for a range is a mean over photon energy.", "These are the figures of the magnetic order that is given, and can change much with that order. The plasma energy and colour can be far off if the moments are false.", "The lowest plasmon is taken as the first energy at which ε₁ rises through zero with an ε₂ under 2, or under 5 if that zero is sharp. The strongest peak of energy loss can lie far higher. Over 8 eV ε₁ often grazes zero, so the plasmon can be many eV wide, and another zero could have counted. Its energy hasn't been tested against measurement.", "The remaining notes are on the crystal's structure and ground state.", "r²SCAN can give a metal moments that are too large, or that the real one lacks, and can choose the wrong order."], "structure": {"cell": {"a": 6.53, "c": 3.656}, "sites": [["Ti", "4g", 0.1698, 0.6698, 0], ["Mn", "2b", 0, 0, 0.5], ["Ge", "4h", 0.3654, 0.8654, 0.5]], "relaxed_in": "r²SCAN", "starting_structure": "a calculated one from the Alexandria database"}, "values": {"unscreened_plasma_energy_of_free_electrons_eV": 3.04, "polarisation_of_plasmon_and_onset": "none, as they are those of the mean ε", "lowest_plasmon_eV": 18.28, "interband_onset_eV": null, "reflectance_percent": {"450 nm": 46, "550 nm": 49, "633 nm": 50, "650 nm": 50}, "permittivity_at_633_nm": {"ε1": 3.7, "ε2": 19}, "interband_ε2": {"0.5 eV": 42, "0.75 eV": 32, "1 eV": 32, "1.25 eV": 31, "1.5 eV": 24, "2 eV": 18, "3 eV": 13, "5 eV": 12}, "colour_CIELAB": {"L*": 75, "a*": -1, "b*": 3, "C*": 3}, "sunlight_absorbed_by_an_opaque_piece_percent": 47, "daylight_through_a_10_nm_film_percent": 26, "width_of_hyperbolic_range_eV": 0.0, "absorption_of_a_small_sphere_in_water_um2_per_um3": {"400 to 700 nm": 15, "700 to 1350 nm": 5.2}, "mean_interband_ε2_from_800_to_2500_nm": 32}, "ground_state": {"method": "r²SCAN", "program": "dft", "energy_above_hull_meV_per_atom": 54, "magnetic_order": "ferromagnetic"}, "notes_on_the_results": {"notes": ["The free electrons' plasma energy is 3.04 eV (3.0 across c and 3.1 along c). The mean ε₁ first rises through zero at 0.47 eV, but with an ε₂ of 50 that is too damped to count as a plasmon. The lowest zero that is sharp, or has little loss, is the plasmon at 18.28 eV.", "The mean ε₂ of the transitions between bands is already over 1 at 0.3 eV, the lowest energy that is looked at, so no onset is given. A clear window, in which it stays under 1 just above the plasmon, is looked for only where the plasmon lies under 5 eV.", "At 633 nm, depending on the polarisation, it reflects 52% across c and 45% along c, a contrast of 7 points.", "The absorption of a small sphere of it in water has no strong, clear peak between 0.5 and 5 eV, but rises to 39 μm² per μm³ by 5 eV. The sphere's plasmon needs ε₁ near −3.5 and a small ε₂.", "From 4.88 eV to 5.65 eV, ε₁ is negative for one polarisation and positive for another, and that is the widest of several such stretches. But to count as hyperbolic it has to be larger in size than ε₂ in both, and no such range is 0.05 eV wide. Within that stretch it comes nearest at 5.09 eV, where ε is 1.8 + 11i across c and −2.3 + 13i along c."]}, "run_times": {"this_property": ["r²SCAN single point with independent-particle optics (10 atoms, 576 k-points, 288-point k-mesh for the optics, 150 bands, k·p interpolation between the k-points, spin-polarised): 48 s on 16 vCPUs (Intel Xeon)."]}}